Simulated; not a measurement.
{"material": "amorphous Pb₅₀Bi₃₀Ba₂₀ oxide", "nominal_atomic_percent": {"Ba": 9.3, "Bi": 13.95, "O": 53.49, "Pb": 23.26}, "how_its_cells_were_made": "The learned potential PET-MAD-S 1.6 cooled 6 melts of about 100 atoms (starting temperature 4200 to 4400 K) at 92 to 98 K/ps, with its pressure corrected to DFT's, to 45% of their starting temperature, and then to 300 K in a few ps. VASP, in r²SCAN+rVV10 without spin, then relaxed each glass's atoms and volume at 0 K. Springs kept the hot anions from pairing. So fast a quench leaves more disorder than a real glass has, and the composition may really crystallise or unmix.", "cells": 6, "density": {"method": "The volume that VASP's r²SCAN+rVV10 gave after the learned potential's quench.", "known_error": "It was 4% from the measured density (root mean square) in 45 oxide glasses and dense films.", "g_per_cm3": 7.6}, "thermal_conductivity": {"method": "Calculated by the harmonic theory of Allen and Feldman, in r²SCAN+rVV10 without spin, by our plane-wave PAW DFT code. That relaxed each cell's atoms again at its volume, to 0.003 eV/Å, and found its force constants by perturbation theory, at 500 eV and Γ. They were interpolated to 4×4×4 wavevectors, with the long-ranged forces of the Born charges. A mode's diffusivity sums its couplings to the others by the heat flux, and we gave that sum's delta function a Gaussian's standard deviation of 0.54 to 0.58 meV, which is four spacings of the lower half of the modes. The modes have Bose–Einstein statistics, and the structure is frozen at every temperature. Anharmonicity, the long free paths of sound waves, any electrons' heat and a film's interfaces are left out.", "known_error": "It usually reads low, and it failed its check on films. For about 55 bulk oxide glasses at room temperature, it gave a median 0.8 of the measured value, and 0.65 to 1.1 for eight in ten. About a quarter of those were measured as diffusivities, which we multiplied by our own heat capacities. For 19 oxide and nitride films the median was 0.8 too, but that range was 0.5 to 1.6, and it predicted the changes between one laboratory's films no better than assuming none. In–Zn and In–Ga–Zn oxides read 0.45 to 0.75, and no oxide of Hf or Zr could be checked. Other temperatures are nearly unchecked, and the cold values can be much lower still, as Si₃N₄'s was at 100 K.", "numerical_tests": "In tests on three to fourteen oxide cells each, other k-points, a higher cutoff or HSE06 moved the value at 300 K by under 2%. Twice the atoms moved Al₂O₃'s by 2%, and SiO₂'s by −1 ± 8%. VASP's force constants, with our own sum, agreed within 3% in two cells.", "cautions": ["Some of these results are doubtful; see the notes after them."], "at_300_k_w_per_m_k": 0.327, "its_standard_error_over_the_cells": 0.006, "by_cell_at_300_k_w_per_m_k": {"1": 0.311, "2": 0.32, "3": 0.333, "4": 0.344, "5": 0.312, "6": 0.344}, "thermal_diffusivity_at_300_k_mm2_per_s": 0.195, "by_temperature_w_per_m_k": {"100 K": 0.205, "150 K": 0.253, "200 K": 0.288, "250 K": 0.311, "300 K": 0.327, "400 K": 0.346, "500 K": 0.356, "600 K": 0.361}, "notes_on_the_results": {"cautions": ["In cell 6, the Bragg reflections are near or over our limit for a glass, so there may be some crystalline order.", "In cells 1 and 3, some interpolated modes away from Γ are imaginary, and are left out."]}}, "minimum_thermal_conductivity": {"method": "Cahill and Pohl's formula, for comparison, with the speeds of sound from Voigt's averages of VASP's r²SCAN+rVV10 elastic constants. For those a learned potential proposed how the ions follow a strain.", "known_error": "For about 75 oxides and nitrides, the value at 300 K was a median 1.0 times the measured one, and 0.7 to 1.6 for eight in ten. Such cells' Young's moduli average about a fifth under the measured ones, so the speeds are probably a tenth low.", "longitudinal_and_transverse_speeds_km_per_s": [2.3, 1.25], "at_300_k_w_per_m_k": 0.34, "at_high_temperature_w_per_m_k": 0.35}, "thermodynamics": {"method": "Our harmonic sums over the same r²SCAN+rVV10 modes of our DFT code, at constant volume.", "known_error": "They weren't checked against measurements. They leave out anharmonicity, expansion, the glass transition and the configurational entropy.", "heat_capacity_j_per_g_k": {"100 K": 0.137, "150 K": 0.172, "200 K": 0.195, "250 K": 0.211, "300 K": 0.221, "400 K": 0.233, "500 K": 0.24, "600 K": 0.244}, "vibrational_entropy_at_300_k_j_per_k_and_mole_of_atoms": 33.8, "zero_point_energy_mev_per_atom": 42.0}, "vibrations": {"method": "Our sums over the same harmonic r²SCAN+rVV10 modes and Allen–Feldman diffusivities of our DFT code, with the cells pooled. A participation ratio is 1 where all atoms share a mode's energy equally.", "known_error": "They weren't checked against measurements. In four cells of various glasses, VASP's wavenumbers agreed within about 5 cm⁻¹ (root mean square). So small a cell describes the lowest band poorly, and overstates a localised mode's participation ratio.", "columns": ["per cent of the modes", "their mean diffusivity in mm²/s", "per cent of the conductivity at 300 K", "their mean participation ratio at Γ", "per cent of the infrared intensity at Γ, by the Born charges of every cell"], "by_wavenumber_per_cm": {"0 to 50": [12.4, 0.309, 22.4, 0.3, 0.6], "50 to 100": [20.5, 0.193, 23.0, 0.3, 2.0], "100 to 150": [13.9, 0.125, 9.9, 0.29, 3.3], "150 to 200": [7.3, 0.108, 4.3, 0.2, 6.4], "200 to 250": [6.9, 0.154, 5.7, 0.18, 11.6], "250 to 300": [6.3, 0.174, 5.6, 0.17, 11.0], "300 to 350": [6.3, 0.198, 6.0, 0.17, 12.9], "350 to 400": [6.4, 0.209, 6.1, 0.19, 13.8], "400 to 450": [5.7, 0.249, 5.9, 0.18, 13.2], "450 to 500": [5.1, 0.271, 5.3, 0.18, 11.2], "500 to 550": [4.3, 0.252, 3.8, 0.16, 7.1], "550 to 600": [3.3, 0.157, 1.7, 0.12, 4.6], "600 to 650": [1.5, 0.068, 0.3, 0.05, 2.1], "650 to 700": [0.1, 0.049, 0.0, 0.04, 0.2]}}, "dielectric_response": {"method": "Perturbation theory in r²SCAN+rVV10 by our DFT code, on a shifted 2×2×2 mesh, with the ions' part from the harmonic modes at Γ. One soft mode can dominate that part in a cell, so these are medians over every cell.", "known_error": "These weren't themselves checked against measurements. In 356 oxide cells both constants were a median 2% above those of a method in VASP, whose static constant erred by about 25% against measured oxides. That one was 1.6 to 1.8 times too high for five of nine films with much La or Zr, and only 0.4 to 0.6 of the four highest measured constants, those of Nb₂O₅, SrTa₂O₆, LaLuO₃ and a bismuth borate.", "electronic_dielectric_constant": 4.88, "static_dielectric_constant": 18.9, "mean_born_charges_e": {"Ba": 2.78, "Bi": 3.37, "O": -2.48, "Pb": 2.57}}, "run_times": ["r²SCAN+rVV10 relaxation, perturbation theory with a field and Allen–Feldman sums in our DFT code, 6 runs (99 to 103 atoms): 2,069 to 2,461 s each on 16 vCPUs (AMD EPYC)."]}